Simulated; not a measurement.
{"formula": "K2Co3(P2O7)2·2H2O", "space_group": "P2_1/c", "property": "effective masses", "method": {"name": "r²SCAN+U without spin–orbit coupling or phonons, as the bare bands' conductivity masses, averaged over each edge's carriers at 300 K", "program": "The DFT code and BoltzTraP2 26.3.1"}, "notes": ["A carrier's mass is the harmonic mean over directions.", "The distance to the next band is the least at one k-point, among the states within 0.1 eV of the edge.", "The moments are held in their order, which a real crystal may have lost at 300 K. Another order, even of nearly the same energy, can halve or double a heavy mass.", "Values are capped at 50 mₑ. A heavier mass is only rough, and the interpolation's noise can make it far too light.", "These masses can depend strongly on the U, and with the same U two codes differed by a quarter in one of our tests. Real carriers in such a crystal may hop as small polarons, which are left out.", "Coordinates of k are in the reciprocal axes of the conventional cell.", "The remaining notes are on the crystal's structure and ground state.", "In our tests on oxides, the gap in r²SCAN with a U missed measured ones by 0.5 eV on average, and was about as often too wide as too narrow.", "r²SCAN+U can choose the wrong magnetic order, or give one to a crystal that really has none."], "caution": "Some of these results are doubtful; see the notes after them.", "structure": {"cell": {"a": 9.123, "b": 8.11, "c": 9.223, "beta": 99.28}, "sites": [["K", "4e", 0.4244, 0.225, 0.0232], ["Co", "2a", 0, 0, 0], ["Co", "4e", 0.1349, 0.6394, 0.9978], ["H", "4e", 0.2163, 0.0331, 0.7328], ["H", "4e", 0.3757, 0.5085, 0.2035], ["P", "4e", 0.1022, 0.1977, 0.2903], ["P", "4e", 0.3041, 0.5692, 0.7344], ["O", "4e", 0.0105, 0.2042, 0.1371], ["O", "4e", 0.0402, 0.0755, 0.3895], ["O", "4e", 0.1368, 0.1354, 0.8618], ["O", "4e", 0.1831, 0.6266, 0.6099], ["O", "4e", 0.2624, 0.1243, 0.2661], ["O", "4e", 0.2721, 0.5009, 0.1546], ["O", "4e", 0.3034, 0.6608, 0.8773], ["O", "4e", 0.456, 0.5568, 0.6908]], "relaxed_in": "r²SCAN+U (U = 2.3 eV on Co)", "starting_structure": "a calculated one from the Materials Project"}, "values": {"electron_mass_mₑ": "over 50", "electron_masses_by_direction_mₑ": {"along b": "over 50", "at 3° from c": "over 50", "at 3° from the normal to the bc plane": "over 50"}, "electron_density_of_states_mass_mₑ": 18, "effective_density_of_conduction_states_at_300_K_per_cm3": 1.9e+21, "conduction_bottom_at": "zone-boundary point k = (0.5, 0.5, −0.5)", "distance_to_the_next_conduction_band_of_its_spin_eV": 0.12, "hole_mass_mₑ": "over 50", "hole_masses_by_direction_mₑ": {"at 2° from c": "over 50", "at 2° from the normal to the bc plane": "over 50", "along b": "over 50"}, "hole_density_of_states_mass_mₑ": 17, "effective_density_of_valence_states_at_300_K_per_cm3": 1.8e+21, "valence_top_at": "zone-boundary point k = (0.5, 0.5, −0.5)", "distance_to_the_next_valence_band_of_its_spin_eV": 0.02}, "ground_state": {"method": "r²SCAN+U", "program": "dft", "energy_above_hull_meV_per_atom": 0, "magnetic_order": "antiferromagnetic"}, "notes_on_the_results": {"notes": ["Electrons, whose edge lies at the zone-boundary point k = (0.5, 0.5, −0.5): 72 mₑ along b, 1600 at 3° from c and 5700 at 3° from the normal to the bc plane, with a harmonic mean of 200. Their density-of-states mass, with all bands and valleys, is 18.2 mₑ. At the edge's own wavevector, the next band of its spin lies 0.19 eV higher. Among the states within 0.1 eV of the edge, that vertical distance falls to about 0.12 eV.", "Holes, whose edge lies at the zone-boundary point k = (0.5, 0.5, −0.5): 61 mₑ at 2° from c, 110 at 2° from the normal to the bc plane and 170 along b, with a harmonic mean of 97. Their density-of-states mass, with all bands and valleys, is 17.2 mₑ. At the edge's own wavevector, the next band of its spin lies 0.06 eV lower. Among the states within 0.1 eV of the edge, that vertical distance falls to about 0.02 eV."], "on_the_method": {"known_error": "We have no test on magnets or on bands as narrow as its electrons' and holes', whose masses depend strongly on the functional and the U, and whose real carriers often hop as small polarons."}}, "run_times": {"this_property": ["r²SCAN+U single point with band energies, 6 runs (58 atoms, 60 k-points, spin-polarised): from 79 s (bands at 43 k-points) to 4.1 min (bands at 160 k-points) on 16 vCPUs (AMD EPYC), summing to 16 min.", "BoltzTraP2, band interpolation and Boltzmann transport (58 atoms, 22 bands, 53 irreducible k-points): 5 s on 4 vCPUs (AMD EPYC).", "Together these used 4.2 vCPU-hours."]}}